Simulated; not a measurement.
{"formula": "C8HN4O2Rb", "space_group": "P2_1/c", "property": "Bader charges", "method": {"name": "r²SCAN+rVV10, with Bader's analysis of the density", "program": "our DFT code", "known_error": "In our tests on over 100 crystals, our DFT code's and VASP's mean charges of an element differed by 0.01 e in the median, and by about 0.3 e at most, in perchlorates, where our DFT code's match a calculation with all the electrons."}, "notes": ["Sites are numbered by element in the order of the structure's list, and are given only where an element's atoms differ by 0.05 e or more.", "A Bader charge is not an oxidation state: in a salt it's usually smaller, and in an alloy it also counts how the atoms share the space.", "Our own script averages the atoms' charges, and gives any maximum of the density on a bond between two like atoms of a non-metal or metalloid to those atoms.", "The remaining notes are on the crystal's structure and ground state.", "The gap in r²SCAN+rVV10 is typically 20 to 30% too narrow, by our tests."], "values": {"mean_charges_e": {"Rb": 0.91, "C": 0.78, "O": -1.22, "N": -1.3, "H": 0.51}, "charges_of_unlike_sites_e": {"C1": 1.48, "C2": 0.95, "C3": 1.55, "C4": 0.97, "C5": 0.12, "C6": 0.91, "C7": 0.24, "C8": 0.0}, "mean_basin_volumes_Å3": {"Rb": 25.5, "C": 8.4, "O": 18.3, "N": 19.5, "H": 3.2}}, "structure": {"cell": {"a": 4.106, "b": 9.547, "c": 21.549, "beta": 96.1}, "sites": [["Rb", "4e", 0.1523, 0.11, 0.402], ["C", "4e", 0.1652, 0.1176, 0.2204], ["C", "4e", 0.275, 0.5157, 0.4375], ["C", "4e", 0.317, 0.2076, 0.6564], ["C", "4e", 0.3338, 0.7381, 0.9576], ["C", "4e", 0.3381, 0.0523, 0.1724], ["C", "4e", 0.3739, 0.5925, 0.6694], ["C", "4e", 0.396, 0.6464, 0.4198], ["C", "4e", 0.4336, 0.1551, 0.1324], ["O", "4e", 0.0452, 0.0616, 0.2635], ["O", "4e", 0.3615, 0.092, 0.6352], ["N", "4e", 0.1539, 0.2384, 0.7069], ["N", "4e", 0.1742, 0.093, 0.9498], ["N", "4e", 0.2727, 0.6485, 0.9909], ["N", "4e", 0.3965, 0.7137, 0.6679], ["H", "4e", 0.0626, 0.1625, 0.7333]], "relaxed_in": "r²SCAN+rVV10", "starting_structure": "a measured one from the Crystallography Open Database"}, "ground_state": {"method": "r²SCAN+rVV10", "program": "our DFT code", "energy_above_hull_meV_per_atom": 286, "magnetic_order": "none"}, "run_times": {"this_property": ["Our DFT code, r²SCAN+rVV10 single point with Bader charges (64 atoms, 54 k-points): 61 s on 16 vCPUs (Intel Xeon)."]}}